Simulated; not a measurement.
{"formula": "SrAgGaAl2", "space_group": "Imm2", "property": "orbital make-up of the electronic states", "method": {"name": "r²SCAN, with Löwdin's projections of the states", "program": "our DFT code", "known_error": "In our tests on 61 crystals, our DFT code and VASP agreed within 0.05 eV on a centre and 1 point on a share nine times in ten, but another choice of orbitals often changes a share by 10 to 60% of itself, and typically moves a centre by 0.1 eV, or by 0.3 for an early metal's d and 0.7 for a metal's p."}, "notes": ["Our DFT code projects the states on free atoms' orbitals, made orthogonal by Löwdin's method, and our own script averages over energy, so counts and shares are approximate.", "A shell's centre is the mean energy of the middle 80% of its filled states, over all its element's atoms, and its marks are the means around their 10% and 90% points. Its count includes its share of the bonds, so a formally empty shell has one too.", "Energies are from the Fermi level, and states are counted down to −12 eV, or −17 for Ga 4s, Ga 4p and Al 3p. A shell may have gaps between its marks, so its centre is a mean and needn't be a level. Weight in a distant band can pull a mark far out, and the centre too.", "Densities of states are of both spins, and are converged to about 5%, except beside narrow peaks and in dips. Those at the Fermi level are averaged over about 0.1 eV, so beside a steep edge they take in its tail.", "The rest of the states lies in shells that aren't named, such as most elements' outer s, or in no orbital, as between the atoms. Most metals' empty p shells aren't projected on, so their neighbours' counts and shares take in part of that weight.", "The empty d shell of Sr is projected on for the shares, and not for the counts.", "The d shell of Sr is wide enough to take in part of the neighbours' states, so its weight at the Fermi level can be too high."], "structure": {"cell": {"a": 4.352, "b": 4.421, "c": 11.193}, "sites": [["Sr", "2a", 0, 0, 0], ["Ag", "2b", 0, 0.5, 0.2514], ["Ga", "2a", 0, 0, 0.3888], ["Al", "2a", 0, 0, 0.619], ["Al", "2b", 0, 0.5, 0.7557]], "relaxed_in": "r²SCAN", "starting_structure": "a calculated one from the Alexandria database"}, "values": {"filled_shells": {"Ag 4d": {"electrons_per_atom": 9.7, "centre_eV": -5.23, "lower_mark_eV": -6.0, "upper_mark_eV": -4.2}, "Ga 4s": {"electrons_per_atom": 1.2, "centre_eV": -6.59, "lower_mark_eV": -8.5, "upper_mark_eV": -2.3}, "Ga 4p": {"electrons_per_atom": 2.7, "centre_eV": -2.36, "lower_mark_eV": -6.0, "upper_mark_eV": -0.4}, "Al 3p": {"electrons_per_atom": 2.5, "centre_eV": -2.73, "lower_mark_eV": -6.8, "upper_mark_eV": -0.5}}, "states_at_the_fermi_level_per_eV_per_atom": 0.34, "mean_states_per_eV_per_atom_in_ranges_from_the_fermi_level": {"−1.5 to 0 eV": 0.46, "−0.3 to 0 eV": 0.39, "0 to 0.3 eV": 0.31, "0 to 1.5 eV": 0.24}, "shares_at_the_fermi_level_percent": {"Al 3p": 38, "Ga 4p": 25, "Sr 4d": 21, "Ag 4d": 4, "Ga 4s": 2, "the rest": 10}, "states_at_the_fermi_level_per_eV_per_atom_of_its_element": {"Sr 4d": 0.36, "Ag 4d": 0.068, "Ga 4s": 0.026, "Ga 4p": 0.43, "Al 3p": 0.32}}, "ground_state": {"method": "r²SCAN", "program": "our DFT code", "energy_above_hull_meV_per_atom": 34, "magnetic_order": "none"}, "notes_on_the_results": {"notes": ["Within 1.5 eV of the Fermi level the density of states, per eV and atom and averaged over about 0.1 eV, is highest (0.60) at −0.80 eV. It stays above half of that from −2.68 to +0.18 eV, which reaches beyond those 1.5 eV. Within 1.5 eV of the Fermi level it is lowest (0.16) at +1.10 eV."]}, "run_times": {"this_property": ["Our DFT code, r²SCAN single point with density of states, 2 runs (5 atoms, 9×9×9 k-mesh, 16×16×16 k-mesh for the density of states): 21 to 25 s each on 16 vCPUs (AMD EPYC).", "Of these, the runs added for the analysis of the shells (methods run: r²SCAN) used 5.6 vCPU-minutes.", "Of these, the runs added for the analysis of the Fermi level (methods run: r²SCAN) used 6.7 vCPU-minutes.", "A calculation may also rest on runs that weren't added for it."]}}